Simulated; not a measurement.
{"formula": "SrB12H12", "space_group": "P31c", "property": "surface energy and band edges", "of": {"face": "(1 0 -1 2)", "terminations": ["H (out of B2H3), with half a plane of H at 1.01 Å, half a plane of B at 1.18 Å, 2 H (out of B2H5) at 1.42 Å, half a plane of B at 1.78 Å, B2H2 (out of B3H3) at 1.99 Å, 2 B (out of B2H) at 2.34 Å, Sr (out of SrB) at 2.50 Å, H at 3.08 Å, B2H (out of B2H2) at 3.32 Å, B2H3 (out of B2H4) at 3.66 Å, SrB at 3.89 Å and B2H3 at 4.22 Å beneath it as cut", "H, with H (out of B2H4) at 0.27 Å, H (out of B2H2) at 0.60 Å, B at 1.06 Å, B at 1.21 Å, B (out of SrB) at 1.40 Å, H (out of B2H) at 1.59 Å, BH (out of B3H3) at 1.98 Å, half a plane of B at 2.24 Å, B2H3 (out of B2H5) at 2.54 Å, half a plane of B at 2.84 Å, half a plane of H at 3.04 Å, B at 3.13 Å, 2 H at 3.52 Å, 2 B at 3.69 Å, B2H2 (out of B2H3) at 3.92 Å and H at 4.17 Å beneath it as cut"]}, "method": {"name": "r²SCAN on a slab", "program": "dft"}, "notes": ["The cut isn't flat, but goes round some atoms.", "The slab's two sides differ, so its energy and stress are their means, and any pair of numbers is in the order of the terminations.", "The slab is bare and stoichiometric. A learned potential (PET-OMat) chose its cut.", "The remaining notes are on the crystal's structure and ground state.", "The gap in r²SCAN is typically 20 to 30% too narrow, by our tests."], "caution": "Some of these results are doubtful; see the notes after them.", "structure": {"cell": {"a": 7.039, "c": 11.436}, "sites": [["Sr", "2b", "1/3", "2/3", -0.0002], ["B", "6c", 0.0724, 0.4723, 0.3441], ["B", "6c", 0.137, 0.7327, 0.4003], ["B", "6c", 0.1721, 0.5451, 0.4888], ["B", "6c", 0.2128, 0.7084, 0.2552], ["H", "6c", 0.0005, 0.7801, 0.9217], ["H", "6c", 0.0614, 0.4585, 0.573], ["H", "6c", 0.1119, 0.4466, 0.8207], ["H", "6c", 0.1266, 0.7392, 0.1727]], "relaxed_in": "r²SCAN", "starting_structure": "a calculated one from the Materials Project", "slab": {"atoms": 250, "thickness_A": 20.9, "surface_cell": {"a": 7.04, "b": 16.72, "gamma": 90.0}}}, "values": {"mean_surface_energy_J_per_m2": null, "ionisation_energy_eV": null, "electron_affinity_eV": null}, "ground_state": {"method": "r²SCAN", "program": "dft", "energy_above_hull_meV_per_atom": 0, "magnetic_order": "none"}, "notes_on_the_results": {"notes": ["As cut, the slab has an electric field inside, from a polar cut or from charge that passes between its sides, and it wasn't relaxed. Another termination of this face needn't have one. Such a field tilts a slab's levels, and makes its energy depend on its thickness. So its figures are unreliable, and none is given as a value.", "The cut breaks 7.6 Sr–H (2.57 to 2.65 Å) bonds per nm², besides 2.5 Sr–H (2.97 Å) contacts, for the two new faces together."], "on_the_method": {"known_error": "None applies, since it gives no value."}}, "run_times": {"this_property": ["The learned potential PET-OMat, first guess at the structure, which DFT may not use (50 atoms): 12 s on 4 vCPUs (AMD EPYC).", "The learned potential PET-OMat, screening and relaxations of candidate slabs, 7 runs: from 10 s (at most 128 atoms) to 10 min (at most 200 atoms, 9 faces) on 16 vCPUs, summing to 30 min.", "r²SCAN relaxation in a fixed cell, 4 runs (cell with vacuum): from 27 s (100 atoms, 6 k-points, 4 steps) to 81 s (250 atoms, 4 k-points, 5 steps) on 16 vCPUs (AMD EPYC), summing to 3.5 min.", "r²SCAN single point, 13 runs: from 17 s (100 atoms, 6 k-points, cell with vacuum) to 9.0 min (250 atoms, 32 k-points, cell with vacuum) on 16 vCPUs, summing to 21 min.", "r²SCAN single point, 4 runs (50 atoms): from 16 s (3×3×3 k-mesh) to 38 s (36 k-points) on 4 vCPUs (AMD EPYC), summing to 1.9 min.", "r²SCAN single point with band energies, 2 runs (cell with vacuum): 81 s (150 atoms, 6 k-points, bands at 17 k-points) and 2.9 min (250 atoms, 4 k-points, bands at 12 k-points) on 16 vCPUs (AMD EPYC).", "r²SCAN single point with band energies, 2 runs (50 atoms, bands at 1 k-point): 11 s (12 k-points) and 15 s (18 k-points) on 4 vCPUs (AMD EPYC).", "HSE06 single point with band energies (50 atoms, 12 k-points, bands at 2 k-points): 43 s on 16 vCPUs (AMD EPYC).", "HSE06 single point, 2 runs (cell with vacuum): 66 s (100 atoms, 4 k-points) and 3.2 min (150 atoms, 2 k-points) on 16 vCPUs.", "Together these used 17 vCPU-hours.", "These runs were for 4 cuts of its faces together."]}}